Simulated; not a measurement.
{"formula": "HfTaSi2As2", "space_group": "P4mm", "property": "electric field gradients and quadrupole couplings", "method": {"name": "r²SCAN", "program": "dft", "known_error": "In our tests on 74 crystals, 83 quadrupole couplings of various elements lay typically 10% from the measured ones, and within 25% four times in five, though small ones can be far off."}, "notes": ["The gradients are for atoms at rest. Vzz is the tensor's principal value of largest size. A coupling is the size of eQVzz/h, for the isotope's tabulated quadrupole moment Q (Stone, IAEA, INDC(NDS)-0833, 2021). A site's number counts its element's sites in the structure's order.", "Spin–orbit coupling is left out, which can move the gradients at and beside Hf and Ta. In our tests it moved some heavy elements' by next to nothing, and Bi's in Bi₂Se₃ by over half."], "caution": "Some of these results are doubtful; see the notes after them.", "values": {"sites": {"Hf": {"Vzz_1e21_V_per_m2": -1.16, "asymmetry": 0.0, "isotope": "177Hf", "quadrupole_coupling_size_MHz": 94.4, "highest_NQR_line_MHz": 20.2}, "Ta": {"Vzz_1e21_V_per_m2": -12.6, "asymmetry": 0.0, "isotope": "181Ta", "quadrupole_coupling_size_MHz": 967, "highest_NQR_line_MHz": 207}, "Si": {"Vzz_1e21_V_per_m2": -4.85, "asymmetry": 0.01}, "As1": {"Vzz_1e21_V_per_m2": -2.79, "asymmetry": 0.0, "Vzz_axis": "along c (towards a neighbouring Hf)", "isotope": "75As", "quadrupole_coupling_size_MHz": 21.0, "highest_NQR_line_MHz": 10.5}, "As2": {"Vzz_1e21_V_per_m2": 7.88, "asymmetry": 0.0, "Vzz_axis": "along c (towards a neighbouring Ta)", "isotope": "75As", "quadrupole_coupling_size_MHz": 59.3, "highest_NQR_line_MHz": 29.6}}}, "structure": {"cell": {"a": 3.539, "c": 8.058}, "sites": [["Hf", "1a", 0, 0, 0], ["Ta", "1b", 0.5, 0.5, 0.4815], ["Si", "2c", 0.5, 0, 0.7326], ["As", "1a", 0, 0, 0.3535], ["As", "1b", 0.5, 0.5, 0.1316]], "relaxed_in": "r²SCAN", "starting_structure": "a calculated one from the Open Quantum Materials Database"}, "ground_state": {"method": "r²SCAN", "program": "dft", "energy_above_hull_meV_per_atom": 6, "magnetic_order": "none"}, "notes_on_the_results": {"notes": ["By Löwdin's projections, As1's p orbital along the axis of Vzz holds 1.21 electrons, and the two across it 1.16 each on average; As2's p orbital along the axis of Vzz holds 1.16 electrons, and the two across it 1.22 each on average. These counts move charge from anions to cations, so they compare only between sites with like neighbours, and to about 0.03 electron. In our tests an imbalance of under 0.2 electron followed the gradient poorly.", "At Hf, Ta and Si, a coarser mesh of k-points may change the gradient by up to a quarter, or by 0.04 × 10²¹ V/m² where it is small."]}, "run_times": {"this_property": ["r²SCAN single point with electric field gradients (6 atoms, 3,920 k-points): 20 s on 16 vCPUs (AMD EPYC).", "r²SCAN single point with electric field gradients (6 atoms, 1,800 k-points): 28 s on 4 vCPUs (AMD EPYC).", "r²SCAN single point (6 atoms, 864 k-points): 25 s on 4 vCPUs (AMD EPYC).", "Together these used 8.9 vCPU-minutes."]}}